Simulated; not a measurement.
{"formula": "Sr8Mn2FeN8", "space_group": "C2/m", "property": "surface energy and work function", "of": {"face": "(1 0 0)", "terminations": ["half a plane of Sr, with N at 0.20 Å and Sr at 1.27 Å beneath it as cut", "half a plane of Sr, with SrN at 1.26 Å beneath it as cut"]}, "method": {"name": "r²SCAN on a slab", "program": "dft", "known_error": "In our r²SCAN tests on four faces of Fe and Ni, work functions were 0.25 to 1.0 eV too low, and Fe's mean surface energy matched measurement; other magnets' are untested."}, "notes": ["The slab was started in the crystal's magnetic order, and no other was tried at the face.", "The surface stress is rough: in our test on one face of a metal, it went from 0.8 to 1.9 N/m with the mesh and the thickness.", "The moments are sizes, for each element's outermost atoms, however deep those lie. Each is within a sphere whose radius is about 0.4 of its atom's shortest bond, so a change in that bond at the face changes the value by that alone.", "The cut leaves half of one plane on each side, and a face that ends in a whole plane can have very different values.", "The cut breaks 16.3 Sr–N (2.51 to 3.03 Å) bonds per nm², for the two new faces together.", "The slab's two sides differ, so its energy and stress are their means, and any pair of numbers is in the order of the terminations.", "The slab is bare and stoichiometric. A learned potential (PET-OMat) chose its cut and starting positions, from which r²SCAN relaxed it, with its middle held. A reconstruction may have been missed, and no other thickness was tried.", "The remaining notes are on the crystal's structure and ground state.", "r²SCAN can give a metal moments that are too large, or that the real one lacks, and can choose the wrong order."], "caution": "Some of these results are doubtful; see the notes after them.", "values": {"mean_surface_energy_J_per_m2": 0.93, "work_function_eV": [2.61, 2.45], "mean_tensile_surface_stress_averaged_over_directions_N_per_m": 0.5, "outer_atoms_move_out_from_slab_middle_A": [{"Sr": 0.05}, {"Sr": -0.14}], "moment_within_spheres_of_topmost_atoms_μB": [{"Mn": 0.68, "Fe": 2.5}, {"Mn": 1.28, "Fe": {"least": 1.73, "greatest": 2.57}}], "their_moment_within_spheres_in_the_crystal_μB": [{"Mn": 1.21, "Fe": 2.5}, {"Mn": 1.21, "Fe": 2.5}]}, "structure": {"cell": {"a": 18.745, "b": 5.308, "c": 7.527, "beta": 106.21}, "sites": [["Sr", "4i", 0.0964, 0, 0.4667], ["Sr", "4i", 0.1667, 0, 0.9667], ["Sr", "4i", 0.3008, 0, 0.6929], ["Sr", "4i", 0.472, 0, 0.2446], ["Mn", "4i", 0.3122, 0, 0.2929], ["Fe", "2a", 0, 0, 0], ["N", "4i", 0.0251, 0, 0.7825], ["N", "4i", 0.2247, 0, 0.3289], ["N", "4i", 0.3225, 0, 0.075], ["N", "4i", 0.3923, 0, 0.4864]], "relaxed_in": "r²SCAN", "starting_structure": "a calculated one from the Materials Project", "slab": {"atoms": 76, "thickness_A": 18.0, "surface_cell": {"a": 7.53, "b": 10.62, "gamma": 90.0}}}, "ground_state": {"method": "r²SCAN", "program": "dft", "energy_above_hull_meV_per_atom": 0, "magnetic_order": "ferrimagnetic", "kind_of_order_is_decided_in_this_method": false}, "notes_on_the_results": {"notes": ["The final run, on a finer mesh than the relaxation's, leaves forces of up to 0.11 eV/Å, so the moves are rough.", "Another cut of this face gives 0.96 J/m², as the mean of its two sides.", "The remaining notes are on the crystal's structure and ground state.", "The magnetic order is undecided, since the lowest states are too close to rank with confidence.", "Without a U, r²SCAN may turn an insulating nitride with moments into a metal: in our tests HSE06 opened a gap of over 0.3 eV in 12 of 40 such metals."]}, "run_times": {"this_property": ["The learned potential PET-OMat, first guess at the structure, which DFT may not use (19 atoms): 11 s on 4 vCPUs (AMD EPYC).", "The learned potential PET-OMat, screening and relaxations of candidate slabs, 4 runs (at most 96 atoms): from 50 s (1 face) to 6.3 min (13 faces) on 16 vCPUs (AMD EPYC), summing to 10 min.", "r²SCAN relaxation in a fixed cell, 4 runs (spin-polarised, cell with vacuum): from 4.0 min (38 atoms, 35 k-points, 7 steps) to 14 min (76 atoms, 20 k-points, 12 steps) on 16 vCPUs (AMD EPYC), summing to 28 min.", "r²SCAN single point, 7 runs (spin-polarised): from 2.4 min (19 atoms, 624 k-points) to 5.0 min (38 atoms, 88 k-points, cell with vacuum) on 16 vCPUs (AMD EPYC), summing to 29 min.", "r²SCAN single point (76 atoms, 48 k-points, spin-polarised, cell with vacuum): 9.7 min on 32 vCPUs (AMD EPYC).", "Together these used 23 vCPU-hours.", "These runs were for 4 cuts of its faces together."]}}